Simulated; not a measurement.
{"formula": "TiW", "space_group": "Cmmm", "property": "orbital make-up of the electronic states", "method": {"name": "r²SCAN, with Löwdin's projections of the states", "program": "our DFT code", "known_error": "In our tests on 61 crystals, our DFT code and VASP agreed within 0.05 eV on a centre and 1 point on a share nine times in ten, but another choice of orbitals often changes a share by 10 to 60% of itself, and typically moves a centre by 0.1 eV, or by 0.3 for an early metal's d and 0.7 for a metal's p."}, "notes": ["Our DFT code projects the states on free atoms' orbitals, made orthogonal by Löwdin's method, and our own script averages over energy, so counts and shares are approximate.", "A shell's centre is the mean energy of the middle 80% of its filled states, over all its element's atoms, and its marks are the means around their 10% and 90% points. Its count includes its share of the bonds, so a formally empty shell has one too.", "Energies are from the Fermi level, and states are counted down to −17 eV. A shell may have gaps between its marks, so its centre is a mean and needn't be a level. Weight in a distant band can pull a mark far out, and the centre too.", "Densities of states are of both spins, and are converged to about 5%, except beside narrow peaks and in dips. Those at the Fermi level are averaged over about 0.1 eV, so beside a steep edge they take in its tail.", "The rest of the states lies in shells that aren't named, such as most elements' outer s, or in no orbital, as between the atoms. Most metals' empty p shells aren't projected on, so their neighbours' counts and shares take in part of that weight.", "These states are calculated without spin–orbit coupling, which would split W 5d.", "The remaining notes are on the crystal's structure and ground state.", "r²SCAN can give a metal moments that are too large, or that the real one lacks, and can choose the wrong order."], "structure": {"cell": {"a": 4.468, "b": 16.172, "c": 4.471}, "sites": [["Ti", "2a", 0, 0, 0], ["Ti", "4i", 0, 0.3977, 0], ["Ti", "4j", 0, 0.1028, 0.5], ["W", "2c", 0.5, 0, 0.5], ["W", "4i", 0, 0.2039, 0], ["W", "4j", 0, 0.2961, 0.5]], "relaxed_in": "r²SCAN", "starting_structure": "a calculated one from the Open Quantum Materials Database"}, "values": {"filled_shells": {"Ti 3d": {"electrons_per_atom": 2.9, "centre_eV": -1.34, "lower_mark_eV": -3.3, "upper_mark_eV": -0.2}, "W 5d": {"electrons_per_atom": 5.1, "centre_eV": -2.01, "lower_mark_eV": -4.0, "upper_mark_eV": -0.4}}, "states_at_the_fermi_level_per_eV_per_atom": 1.13, "mean_states_per_eV_per_atom_in_ranges_from_the_fermi_level": {"−1.5 to 0 eV": 1.4, "−0.3 to 0 eV": 1.53, "0 to 0.3 eV": 0.9, "0 to 1.5 eV": 0.64}, "shares_at_the_fermi_level_percent": {"Ti 3d": 50, "W 5d": 33, "the rest": 17}, "states_at_the_fermi_level_per_eV_per_atom_of_its_element": {"Ti 3d": 1.12, "W 5d": 0.74}}, "ground_state": {"method": "r²SCAN", "program": "our DFT code", "energy_above_hull_meV_per_atom": 77, "magnetic_order": "ferromagnetic"}, "notes_on_the_results": {"notes": ["Within 1.5 eV of the Fermi level the density of states, per eV and atom and averaged over about 0.1 eV, is highest (1.65) at −0.25 eV. It stays above half of that from −2.08 to +0.23 eV, which reaches beyond those 1.5 eV. Within 1.5 eV of the Fermi level it is lowest (0.33) at +1.20 eV.", "The remaining notes are on the crystal's structure and ground state.", "Another structure of this formula, one from OQMD in space group Cmmm too but with its atoms arranged differently, lies 32 meV per atom below the crystal."]}, "run_times": {"this_property": ["Our DFT code, r²SCAN single point with density of states (10 atoms, 8×8×8 k-mesh, 15×15×15 k-mesh for the density of states, spin-polarised): 88 s on 16 vCPUs (AMD EPYC)."]}}